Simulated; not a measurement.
{"formula": "ZnS", "space_group": "P6_3mc", "property": "point defect", "of": {"defect": "Cu on Zn's site", "site": ["Zn", "2b", "1/3", "2/3", 0.1249]}, "method": {"name": "r²SCAN supercell at one k-point, searched from several starting structures in PBEsol, corrected for its size, and set against HSE06's band edges", "program": "VASP 6.6.1, with our DFT code for the band edges and the permittivity, and pydefect 0.10.1 for the correction", "known_error": "Twenty-four acceptors' levels were 0.26 eV from measured ones on average, and mostly too deep; formation energies were 0.5 eV off for Schottky and Frenkel pairs, nearly all in halides, and a like calculation of neutral oxygen vacancies was 0.8 eV off."}, "notes": ["Where Cu has a partly filled d or f shell, its levels are less sure, since r²SCAN misplaces such a shell.", "The remaining notes are on the crystal's structure and ground state.", "The gap in r²SCAN is typically 20 to 30% too narrow, by our tests."], "caution": "Some of these results are doubtful; see the notes after them.", "values": {"host_band_gap_eV": 3.39, "stable_charges": [1, 0, -1], "transition_levels": [{"charges": "+1/0", "above_valence_band_eV": 0.32, "below_conduction_band_eV": 3.06}, {"charges": "0/-1", "above_valence_band_eV": 1.2, "below_conduction_band_eV": 2.19}], "formation_energy_with_fermi_level_at_valence_band_top_eV": {"+3": 1.2, "+1": 0.23, "0": 0.55, "-1": 1.75}, "formation_energy_with_fermi_level_in_mid_gap_eV": 0.05, "growth_for_these_energies": {"favours_the_defect": "most", "chemical_potentials_from_elements_at_0_K_eV": {"Cu": -0.2, "Zn": -1.59}, "in_equilibrium_with": ["solid CuS from the Materials Project"]}, "unpaired_electrons": {"+1": 0, "0": 1, "-1": 0}, "capture_of_a_carrier": {"charge_before": 0, "captures": "electron", "zero_phonon_line_eV": 2.19, "relaxation_energy_eV": 0.23, "mean_phonon_energy_meV": 34, "huang_rhys_factor": 6.8, "classical_barrier_to_nonradiative_capture_eV": 4.19, "emission_peak_if_radiative_eV": 1.96, "emission_width_at_300_K_eV": 0.27}}, "measured": ["Measured on ZnS (phase not stated): defect level above the valence band 1250 meV, or 1.25 eV (for Cu, acceptor).", "Measured on ZnS (phase not stated): defect level above the valence band 1.2 eV (for Cu, acceptor, approximate).", "Measured on ZnS (phase not stated): defect level above the valence band 1.3 eV (for Cu, acceptor, approximate)."], "structure": {"cell": {"a": 3.81, "c": 24.913}, "sites": [["Zn", "2a", 0, 0, 0], ["Zn", "2b", "1/3", "2/3", 0.1249], ["Zn", "2b", "1/3", "2/3", 0.3751], ["Zn", "2b", "1/3", "2/3", 0.75], ["S", "2a", 0, 0, 0.0937], ["S", "2b", "1/3", "2/3", 0.2186], ["S", "2b", "1/3", "2/3", 0.4688], ["S", "2b", "1/3", "2/3", 0.8438]], "relaxed_in": "r²SCAN", "starting_structure": "a measured one from the Crystallography Open Database"}, "ground_state": {"method": "r²SCAN", "program": "our DFT code", "energy_above_hull_meV_per_atom": 0, "magnetic_order": "none"}, "notes_on_the_results": {"notes": ["Charges from +3 to −3 were calculated, in a supercell of 112 atoms whose images lie 10.1 Å apart. There, at one mean-value k-point, away from Γ, VASP relaxed 21 defect structures with PBEsol, and then, with r²SCAN, the best at each charge that the defect held. A relaxation stops, often at its first step in the second functional, once it is predicted to gain under 4 meV more in the first or 8 meV in the second, and that gain is counted. One that runs out of steps may have up to 50 meV left. The size correction (after Kumagai and Oba) uses a static permittivity of 8.5 to 8.6 by axis. Of three sites it is on the one that is lowest at a charge of −1, by 0.05 and 0.05 eV in PBEsol. Its other charges were started only there, and on another site its levels may differ. Of the four sites that Zn has, only three were calculated.", "Aligned by the mean electrostatic potential, HSE06's valence-band top lies 0.46 eV below r²SCAN's, and its conduction-band bottom 0.20 eV above r²SCAN's, whose gap is 2.72 eV with the supercell's settings. Unless it is said below, a deep level stays put while those edges move, so its depth changes by that edge's shift.", "At a charge of −1, it has 4 S at 2.30 Å, where Zn had 4 S at 2.33 Å. At a charge of 0, with one unpaired electron and 46% of the atoms' spin on one Cu, it has 4 S at 2.28 to 2.31 Å, where Zn had 4 S at 2.33 Å. At a charge of +1, it has 4 S at 2.28 Å, where Zn had 4 S at 2.33 Å.", "At a charge of 0 the defect can capture an electron from the conduction-band bottom, which frees 2.19 eV. The atoms then move, by 1.8 amu^½ Å in mass-weighted distance, and give 0.23 eV to phonons, so the emission peaks at 1.96 eV. Of that relaxation, 0.06 eV is the correction for the cell's size, mostly for the ions' polarisation beyond it. The motion and its forces are only those within the cell. By the forces that set off that motion, the phonons' mean energy is 34 meV, and so the Huang–Rhys factor is 6.8. That makes the band 0.21 eV wide at half its height in the cold, and 0.27 eV at 300 K. The two states' parabolas cross 4.2 eV up, which is the classical barrier to capture without light. Any error in HSE06's gap passes into these energies. Stiff modes rule the phonons' mean energy, so the Huang–Rhys factor is a lower bound. In our tests in GaN, this method's emission peaks were 0.15 to 0.9 eV too low.", "With the Fermi level less than 1.64 eV below the conduction-band bottom its energy is below zero, so it would form until it had pushed the Fermi level back.", "At a charge of +3, where it isn't stable, the last carriers may be the band's own, which only so small a cell holds near the defect. The level (+1/0) lies inside r²SCAN's own valence band, and would leave the gap if it moved with that edge to HSE06's. Only the nearest neighbours are listed, so longer bonds may be left out. HSE06 often makes so wide a gap too narrow, by a few tenths of an eV or, in the widest, by over 2 eV, so levels may lie further from one edge or both than is given, and one just inside the true gap may be missed. The edges' error also passes into the formation energies of charged states, and of those with a shallow or localised carrier.", "Another form of this crystal is 1 meV per atom lower, so this one may be unstable to a distortion that this supercell can't hold."]}, "run_times": {"this_property": ["Our DFT code, r²SCAN single point (16 atoms, 36 k-points): 8 s on 4 vCPUs (Intel Xeon 6975P-C).", "Our DFT code, HSE06 single point (16 atoms, 36 k-points): 28 s on 16 vCPUs (AMD EPYC).", "Our DFT code, r²SCAN single point with band energies (16 atoms, 128 k-points, bands at 4 k-points): 19 s on 4 vCPUs (Intel Xeon 6975P-C).", "Our DFT code, r²SCAN DFPT Γ-point phonons, permittivity and Born charges with their ground state (16 atoms, 98 k-points, further k-points of its own for the field's response): 97 s on 16 vCPUs (AMD EPYC).", "pydefect, finite-size charge corrections, 24 runs: 2 to 3 s each on 4 vCPUs, summing to 63 s.", "Its runs, timed or not, include those on the perfect crystal, and any on an element, but not those behind its hull of competing phases."]}}